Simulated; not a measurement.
{"material": "amorphous Zn₅₅Sn₄₅ oxide", "nominal_atomic_percent": {"O": 59.18, "Sn": 18.37, "Zn": 22.45}, "how_its_cells_were_made": "The learned potential PET-MAD-S 1.6 cooled 6 melts of about 98 atoms (starting temperature 2800 to 3500 K) at 62 to 77 K/ps, with its pressure corrected to DFT's, to 45% of their starting temperature, and then to 300 K in a few ps. VASP, in r²SCAN+rVV10 without spin, then relaxed each glass's atoms and volume at 0 K. Springs kept the hot anions from pairing. So fast a quench leaves more disorder than a real glass has, and the composition may really crystallise or unmix.", "cell": "Number 1 of 6. One cell's values scatter about the glass's.", "atoms_in_the_cell": {"O": 58, "Sn": 18, "Zn": 22}, "structure": {"method": "A learned potential's quench, last relaxed in r²SCAN+rVV10 by our DFT code.", "cubic_cell_side_angstrom": 10.566, "positions_angstrom": {"O": [[7.71, 6.14, 5.35], [6.46, 0.4, 3.67], [8.06, 1.55, 0.8], [7.37, 7.92, 3.4], [3.69, 9.44, 6.62], [7.72, 2.29, 8.68], [1.96, 9.19, 3.16], [6.02, 4.3, 0.18], [9.38, 10.12, 2.9], [8.79, 2.41, 2.87], [5.01, 7.23, 1.16], [8.59, 3.07, 5.42], [3.8, 0.98, 4.19], [4.22, 3.28, 8.17], [7.14, 9.64, 0.66], [0.28, 2.01, 0.32], [8.08, 7.03, 10.49], [4.19, 9.13, 9.62], [3.33, 1.75, 1.15], [1.17, 8.87, 8.45], [5.86, 2.86, 2.49], [0.2, 2.21, 8.13], [0.85, 0.34, 5.65], [10.34, 5.46, 4.66], [6.02, 7.22, 8.68], [1.63, 7.0, 6.26], [10.0, 8.19, 5.08], [6.61, 9.75, 8.59], [3.33, 4.46, 1.83], [0.21, 6.63, 10.03], [9.27, 5.05, 7.9], [8.48, 5.05, 2.61], [2.39, 0.86, 9.09], [1.83, 4.58, 7.35], [0.97, 1.92, 2.87], [10.13, 7.18, 2.29], [9.12, 10.41, 8.77], [2.98, 3.7, 4.55], [4.54, 8.43, 4.13], [8.84, 4.15, 0.13], [2.34, 6.34, 3.92], [4.62, 6.34, 6.07], [2.76, 1.75, 6.6], [6.49, 4.75, 7.83], [1.94, 3.85, 9.93], [0.63, 3.13, 5.2], [0.52, 4.5, 1.98], [5.73, 3.3, 5.1], [8.93, 7.93, 7.81], [5.97, 0.96, 6.42], [3.42, 6.17, 9.32], [10.51, 9.91, 0.44], [6.43, 8.72, 6.06], [5.56, 1.4, 9.94], [5.5, 5.82, 3.33], [4.49, 10.04, 1.55], [2.29, 7.58, 1.08], [8.62, 0.4, 5.86]], "Sn": [[7.46, 0.55, 9.77], [2.04, 1.7, 4.66], [9.51, 5.89, 0.85], [9.94, 3.76, 3.69], [9.87, 1.0, 1.69], [4.66, 4.12, 3.55], [3.7, 8.4, 2.32], [1.69, 5.09, 5.43], [2.2, 2.79, 8.24], [1.82, 3.03, 1.2], [3.89, 0.39, 10.38], [8.95, 6.84, 3.94], [7.95, 9.54, 7.12], [6.03, 7.1, 4.77], [6.01, 3.25, 9.04], [7.11, 1.76, 4.98], [7.47, 3.46, 1.47], [6.26, 8.06, 10.45]], "Zn": [[4.85, 1.12, 2.57], [0.68, 8.74, 1.74], [7.89, 6.26, 8.57], [2.57, 7.96, 9.61], [1.91, 5.91, 2.11], [10.0, 1.86, 6.4], [7.45, 9.68, 2.62], [3.36, 7.75, 5.8], [5.08, 8.81, 7.78], [9.4, 3.44, 8.93], [4.97, 10.21, 5.2], [1.51, 5.57, 9.05], [4.77, 5.79, 7.9], [4.6, 2.37, 6.4], [10.0, 10.09, 4.67], [0.1, 7.67, 7.09], [4.35, 5.48, 0.41], [9.95, 8.53, 9.57], [0.35, 0.58, 9.41], [1.24, 7.92, 4.38], [2.09, 10.29, 7.27], [7.98, 4.6, 6.49]]}}, "density": {"method": "The volume that VASP's r²SCAN+rVV10 gave after the learned potential's quench.", "known_error": "It was 4% from the measured density (root mean square) in 45 oxide glasses and dense films.", "g_per_cm3": 6.34}, "thermal_conductivity": {"method": "Calculated by the harmonic theory of Allen and Feldman, in r²SCAN+rVV10 without spin, by our plane-wave PAW DFT code. That relaxed the cell's atoms again at its volume, to 0.003 eV/Å, and found its force constants by perturbation theory, at 500 eV and Γ. They were interpolated to 4×4×4 wavevectors, with the long-ranged forces of the Born charges. A mode's diffusivity sums its couplings to the others by the heat flux, and we gave that sum's delta function a Gaussian's standard deviation of 1 meV, which is four spacings of the lower half of the modes. The modes have Bose–Einstein statistics, and the structure is frozen at every temperature. Anharmonicity, the long free paths of sound waves, any electrons' heat and a film's interfaces are left out.", "known_error": "It usually reads low, and it failed its check on films. For about 55 bulk oxide glasses at room temperature, it gave a median 0.8 of the measured value, and 0.65 to 1.1 for eight in ten. About a quarter of those were measured as diffusivities, which we multiplied by our own heat capacities. For 19 oxide and nitride films the median was 0.8 too, but that range was 0.5 to 1.6, and it predicted the changes between one laboratory's films no better than assuming none. In–Zn and In–Ga–Zn oxides read 0.45 to 0.75, and no oxide of Hf or Zr could be checked. Other temperatures are nearly unchecked, and the cold values can be much lower still, as Si₃N₄'s was at 100 K.", "at_300_k_w_per_m_k": 0.831, "along_x_y_and_z_at_300_k_w_per_m_k": [0.857, 0.838, 0.799], "by_temperature_w_per_m_k": {"100 K": 0.474, "150 K": 0.621, "200 K": 0.719, "250 K": 0.785, "300 K": 0.831, "400 K": 0.886, "500 K": 0.916, "600 K": 0.934}}, "dielectric_response": {"method": "Perturbation theory in r²SCAN+rVV10 by our DFT code, on a shifted 2×2×2 mesh, with the ions' part from the harmonic modes at Γ. One soft mode can dominate that part in a cell.", "known_error": "These weren't themselves checked against measurements. In 356 oxide cells both constants were a median 2% above those of a method in VASP, whose static constant erred by about 25% against measured oxides. That one was 1.6 to 1.8 times too high for five of nine films with much La or Zr, and only 0.4 to 0.6 of the four highest measured constants, those of Nb₂O₅, SrTa₂O₆, LaLuO₃ and a bismuth borate.", "electronic_dielectric_constant": 4.42, "static_dielectric_constant": 15.5, "mean_born_charges_e": {"O": -2.08, "Sn": 4.02, "Zn": 2.2}}, "run_times": ["r²SCAN+rVV10 relaxation, perturbation theory with a field and Allen–Feldman sums in our DFT code (98 atoms): 616 s on 16 vCPUs (AMD EPYC)."]}